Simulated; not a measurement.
{"formula": "Ba2GaSnN", "space_group": "P2_1/m", "property": "Bader charges", "method": {"name": "r²SCAN+rVV10, with Bader's analysis of the density", "program": "our DFT code", "known_error": "In our tests on over 100 crystals, our DFT code's and VASP's mean charges of an element differed by 0.01 e in the median, and by about 0.3 e at most, in perchlorates, where our DFT code's match a calculation with all the electrons."}, "notes": ["A Bader charge is not an oxidation state: in a salt it's usually smaller, and in an alloy it also counts how the atoms share the space.", "Our own script averages the atoms' charges, and gives any maximum of the density on a bond between two like atoms of a non-metal or metalloid to those atoms.", "Electrons between the atoms, as in an electride, count as an atom's unless the density has a maximum there.", "The values leave out spin–orbit coupling."], "caution": "The crystal's structure or ground state is in some doubt; see the notes after the results.", "values": {"mean_charges_e": {"Ba": 1.32, "Ga": 0.18, "Sn": -1.12, "N": -1.7}, "mean_basin_volumes_Å3": {"Ba": 29.1, "Ga": 21.6, "Sn": 45.6, "N": 19.7}}, "structure": {"cell": {"a": 7.396, "b": 4.38, "c": 9.488, "beta": 109.2}, "sites": [["Ba", "2e", 0.1926, 0.25, 0.3743], ["Ba", "2e", 0.199, 0.25, 0.9641], ["Ga", "2e", 0.5517, 0.25, 0.7611], ["Sn", "2e", 0.6641, 0.25, 0.2978], ["N", "2e", 0.8201, 0.25, 0.8319]], "relaxed_in": "r²SCAN+rVV10", "starting_structure": "a calculated one, made by putting other elements into a structure from the Materials Project or the Crystallography Open Database and relaxing it with the learned potential PET-OMat"}, "ground_state": {"method": "r²SCAN+rVV10", "program": "our DFT code", "energy_above_hull_meV_per_atom": 0, "magnetic_order": "none"}, "notes_on_the_results": {"notes": ["The remaining notes are on the crystal's structure and ground state.", "The ground state's bands, in r²SCAN+rVV10, touch or overlap only slightly, and that functional can close a real gap."]}, "run_times": {"this_property": ["Our DFT code, r²SCAN+rVV10 single point with Bader charges (10 atoms, 320 k-points): 21 s on 16 vCPUs (AMD EPYC)."]}}